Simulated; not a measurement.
{"material": "amorphous SiO₂/largely crystalline HfO₂ with an oxide layer of 50% La and 50% Sc", "family": "dipole layers between amorphous silica and largely crystalline hafnia", "design": {"dopant": "La", "codopant": "Sc", "share": 50}, "added_cations_1e14_per_cm2": {"La": 3.63, "Sc": 3.63}, "method": "Learned potentials made this structure. NEP89 quenched the two films, and PET-MAD relaxed them, and then, with every mass set to 25 u, melted the middle of the stack at 5000 K, held it at 3200 K for 4.5 ps, cooled it to 1400 K in 9 ps and then to 100 K, and relaxed it. r²SCAN at 500 eV (PAW, Γ point, dipole correction) then relaxed it for up to 12 steps, towards 0.12 eV/Å. Atoms tagged 0 stayed where the potentials put them, and those tagged 2 moved as one body. The undoped stacks' and crystalline oxides' values were calculated beforehand in the DFT code, with the same PAW files. A threshold shift is the vacuum step of a blank, which is the same stack with a layer of HfO₂, less this stack's.", "check_against_measurements": "This method missed its check: for six elements, differences between mean shifts were 0.32 V off, where 0.25 was allowed and predicting no change gives 0.44. That supports a large change's direction, and not its size. The other quantities are unchecked. Measured with Sc alone, in other stacks: −0.05 V for a whole film of its oxide, with fixed charge taken out (Adachi et al., ECS Transactions 11(4), 157, 2007).", "limits": "There is no silicon channel, gate metal or fixed charge, and the layer was put at the interface by hand. The potentials have no explicit long-range electrostatics. PET-MAD's energies favour large dipoles more than r²SCAN's do, so it probably exaggerates differences between layers. The slab's free faces can set its gap. The melt's height is fixed by an assumed volume for each oxide, which the added thickness mostly repeats.", "note": "This is one small glass. Its step scatters from glass to glass by 0.6 to 1.2 V, depending on the layer, so only the mean of many is a prediction. A state's shares are as the DFT code divides it among the atoms, and another division would give other shares.", "zero_of_the_shifts": "The blank only adds HfO₂ to HfO₂, which should shift nothing, yet its vacuum step lies 0.26 ± 0.05 V from that of the stack with no layer, for an unknown cause. So the zero of these shifts is unsure by about that much, and those from the blank were mostly more negative than the measured ones.", "threshold_shift_of_all_cells_V": {"mean": -0.437, "standard_error": 0.065, "cells": 128, "mean_from_the_stack_with_no_layer": -0.172}, "r2SCAN": {"vacuum_step_hafnia_less_silica_eV": -0.156, "slab_gap_eV": 3.947, "highest_filled_state_shares": {"Si": 0.0, "O": 0.95, "Hf": 0.04, "Sc": 0.0, "La": 0.0}, "lowest_empty_state_shares": {"Si": 0.14, "O": 0.6, "Hf": 0.05, "Sc": 0.07, "La": 0.14}, "threshold_shift_V": -1.37, "largest_force_left_eV_per_angstrom": 0.082, "dopants": {"La": {"effective_coordination_number": 5.3, "oxygen_bond_angstrom": 2.416, "share_of_its_oxygens_on_Si": 0.27, "share_of_its_oxygens_on_Hf": 0.73}, "Sc": {"effective_coordination_number": 5.14, "oxygen_bond_angstrom": 2.062, "share_of_its_oxygens_on_Si": 0.1, "share_of_its_oxygens_on_Hf": 0.95}}, "Si_O_Si_bridges": 44, "oxygens_on_one_Si": 8, "O_O_bonds": 0}, "structure_from_the_learned_potentials": {"cell_angstrom": [10.5, 10.5, 29.0], "elements": "Si Si O O Si O Si O Si Si O O O O O O Si O O Si O O Si O O O O O Si O O O O Si O O Si Si O O Si O Si Si O O Si Si O O O O O O Si O O O O O O O Si O O Si O Si Si O O Si O O O Hf Hf O Hf Hf O Hf Hf O O O O O O Hf O O O O O O O O O Hf Hf O O O Hf Hf O O O Hf O O O O Hf O Hf O O Hf Hf O Hf Hf Hf Hf O O O O O Hf O Hf O O O O O Hf O O O Hf Sc Sc O Sc La O O O Sc O O O O O La O O O La La", "tags": "10101111000111100010000110110000000110011110001110101001110001100001000111221222111212212211122122212112111212222121112212112121112222112121112211111111111111111111", "positions_angstrom": [[1.684, 5.972, 13.214], [3.743, 7.962, 6.099], [7.961, 7.032, 12.422], [6.683, 7.696, 7.994], [9.354, 6.141, 11.747], [1.204, 7.758, 9.462], [5.72, 9.989, 12.178], [2.69, 5.592, 9.119], [7.82, 4.75, 7.152], [2.595, 2.684, 7.428], [5.491, 1.182, 6.265], [2.24, 1.998, 12.253], [5.662, 8.344, 12.53], [3.211, 0.681, 18.13], [5.823, 10.082, 10.556], [7.615, 5.301, 8.67], [2.109, 6.927, 8.408], [10.08, 1.79, 8.265], [6.193, 6.873, 10.379], [6.416, 6.373, 8.878], [4.412, 10.348, 8.227], [3.906, 3.559, 7.748], [4.159, 0.345, 6.691], [6.945, 10.493, 13.084], [4.448, 0.41, 12.698], [9.396, 4.462, 6.989], [5.736, 5.58, 12.572], [4.216, 1.564, 10.414], [6.806, 7.455, 6.382], [1.114, 6.364, 7.276], [6.284, 1.548, 8.762], [2.072, 2.208, 8.865], [2.573, 7.153, 5.247], [4.028, 4.717, 8.869], [5.128, 5.672, 8.216], [1.338, 4.594, 14.091], [10.087, 8.009, 9.519], [6.64, 1.864, 7.196], [7.368, 5.939, 6.127], [3.038, 5.53, 12.355], [2.157, 4.507, 15.559], [1.859, 7.202, 14.224], [0.022, 10.471, 11.134], [9.496, 8.738, 6.454], [3.752, 9.564, 5.799], [1.523, 3.654, 6.755], [3.767, 1.768, 11.982], [0.713, 1.502, 9.4], [4.519, 4.424, 10.401], [0.493, 5.216, 5.059], [6.253, 4.438, 15.453], [6.892, 3.44, 6.919], [5.863, 0.466, 18.24], [9.544, 8.254, 8.015], [1.056, 6.641, 5.684], [9.399, 6.693, 10.226], [10.232, 1.646, 10.753], [1.202, 0.023, 9.934], [3.296, 7.754, 7.663], [2.926, 1.389, 6.538], [8.011, 1.134, 6.799], [10.496, 10.484, 12.707], [4.372, 4.663, 12.0], [10.473, 7.84, 5.502], [5.292, 7.533, 5.766], [9.605, 1.288, 6.771], [10.063, 10.273, 6.389], [5.155, 0.623, 9.478], [0.107, 3.94, 6.051], [7.954, 8.522, 5.912], [10.096, 2.412, 5.662], [6.376, 7.014, 11.94], [3.274, 3.975, 18.175], [8.623, 7.864, 17.932], [2.012, 4.045, 22.124], [8.732, 0.544, 23.506], [4.616, 3.579, 16.37], [4.73, 7.55, 21.93], [3.485, 0.547, 23.515], [6.146, 2.296, 22.405], [8.871, 4.713, 12.24], [9.884, 0.48, 16.445], [1.98, 2.348, 18.588], [9.982, 4.049, 21.92], [8.634, 2.226, 20.128], [9.981, 0.547, 21.924], [4.781, 2.3, 23.882], [1.41, 5.65, 16.486], [4.731, 0.55, 21.928], [0.898, 5.797, 22.406], [10.248, 9.081, 15.773], [8.32, 6.227, 15.132], [8.426, 3.74, 18.1], [9.98, 7.548, 21.921], [2.011, 7.548, 22.125], [9.646, 9.22, 10.524], [10.029, 2.299, 23.88], [7.589, 9.298, 23.93], [7.588, 5.792, 23.935], [7.203, 9.247, 18.474], [6.146, 9.297, 22.408], [2.605, 8.866, 16.658], [8.499, 0.548, 18.073], [2.338, 2.297, 23.941], [9.802, 7.564, 19.683], [9.772, 0.545, 19.845], [3.444, 6.008, 19.602], [2.339, 9.297, 23.94], [0.671, 9.354, 20.234], [3.483, 7.547, 23.517], [7.26, 0.546, 22.114], [4.731, 4.054, 21.93], [2.011, 0.547, 22.127], [5.979, 9.342, 20.269], [0.898, 2.296, 22.409], [5.879, 2.299, 20.247], [7.514, 4.874, 13.996], [5.872, 5.712, 20.297], [10.03, 9.293, 23.88], [8.734, 7.543, 23.506], [9.657, 4.032, 19.752], [7.587, 2.294, 23.929], [4.55, 0.568, 19.808], [4.762, 7.486, 19.871], [0.897, 9.296, 22.408], [1.194, 7.7, 16.063], [7.261, 4.047, 22.115], [6.553, 9.098, 16.244], [5.764, 3.797, 18.076], [0.184, 1.796, 15.364], [7.257, 7.544, 22.122], [3.483, 4.046, 23.516], [10.03, 5.794, 23.877], [8.734, 4.044, 23.505], [0.636, 5.819, 20.265], [0.709, 2.158, 20.253], [4.78, 5.797, 23.892], [8.162, 3.011, 14.01], [2.338, 5.797, 23.936], [4.603, 4.092, 19.784], [0.612, 0.608, 18.16], [8.711, 5.85, 19.62], [4.782, 9.299, 23.886], [6.144, 5.794, 22.413], [7.242, 2.237, 18.671], [1.924, 9.446, 18.615], [3.379, 2.324, 20.062], [1.766, 5.605, 18.605], [7.423, 5.766, 17.577], [2.46, 3.004, 16.096], [3.525, 9.159, 19.697], [8.635, 9.296, 19.999], [6.943, 1.565, 14.427], [0.373, 6.368, 12.311], [5.269, 1.814, 15.588], [4.567, 3.151, 12.593], [8.22, 0.478, 15.354], [5.902, 7.627, 18.269], [4.569, 10.203, 16.353], [0.653, 3.912, 18.415], [0.888, 7.575, 18.208], [3.677, 5.04, 15.345], [0.107, 2.379, 13.233], [8.088, 8.695, 14.685]]}, "structure_after_r2SCAN": {"cell_angstrom": [10.5, 10.5, 29.0], "elements": "Si Si O O Si O Si O Si Si O O O O O O Si O O Si O O Si O O O O O Si O O O O Si O O Si Si O O Si O Si Si O O Si Si O O O O O O Si O O O O O O O Si O O Si O Si Si O O Si O O O Hf Hf O Hf Hf O Hf Hf O O O O O O Hf O O O O O O O O O Hf Hf O O O Hf Hf O O O Hf O O O O Hf O Hf O O Hf Hf O Hf Hf Hf Hf O O O O O Hf O Hf O O O O O Hf O O O Hf Sc Sc O Sc La O O O Sc O O O O O La O O O La La", "tags": "10101111000111100010000110110000000110011110001110101001110001100001000111221222111212212211122122212112111212222121112212112121112222112121112211111111111111111111", "positions_angstrom": [[1.748, 5.651, 13.04], [3.743, 7.962, 6.099], [8.065, 6.926, 12.318], [6.683, 7.696, 7.994], [9.349, 5.927, 11.563], [1.22, 7.753, 9.463], [5.92, 9.867, 12.123], [2.696, 5.594, 9.126], [7.82, 4.75, 7.152], [2.595, 2.684, 7.428], [5.491, 1.182, 6.265], [2.419, 1.762, 12.305], [5.772, 8.246, 12.528], [3.728, 0.201, 17.95], [5.944, 9.988, 10.493], [7.615, 5.301, 8.67], [2.109, 6.927, 8.408], [10.08, 1.79, 8.265], [6.205, 6.858, 10.373], [6.416, 6.373, 8.878], [4.412, 10.348, 8.227], [3.906, 3.559, 7.748], [4.159, 0.345, 6.691], [7.224, 10.319, 12.94], [4.689, 0.292, 12.695], [9.396, 4.462, 6.989], [5.814, 5.472, 12.521], [4.271, 1.442, 10.42], [6.806, 7.455, 6.382], [1.114, 6.364, 7.276], [6.284, 1.548, 8.762], [2.072, 2.208, 8.865], [2.573, 7.153, 5.247], [4.028, 4.717, 8.869], [5.128, 5.672, 8.216], [1.604, 4.262, 13.945], [10.101, 7.97, 9.492], [6.64, 1.864, 7.196], [7.368, 5.939, 6.127], [3.106, 5.339, 12.169], [2.619, 4.177, 15.293], [1.936, 6.895, 14.013], [0.131, 10.341, 11.054], [9.496, 8.738, 6.454], [3.752, 9.564, 5.799], [1.523, 3.654, 6.755], [3.946, 1.621, 12.01], [0.732, 1.447, 9.371], [4.614, 4.324, 10.331], [0.493, 5.216, 5.059], [6.633, 4.131, 15.316], [6.892, 3.44, 6.919], [6.385, -0.011, 18.067], [9.544, 8.254, 8.015], [1.056, 6.641, 5.684], [9.458, 6.614, 10.114], [10.347, 1.523, 10.785], [1.208, -0.076, 9.76], [3.296, 7.754, 7.663], [2.926, 1.389, 6.538], [8.011, 1.134, 6.799], [10.75, 10.178, 12.614], [4.494, 4.53, 11.939], [10.473, 7.84, 5.502], [5.292, 7.533, 5.766], [9.605, 1.288, 6.771], [10.063, 10.273, 6.389], [5.217, 0.552, 9.474], [0.107, 3.94, 6.051], [7.954, 8.522, 5.912], [10.096, 2.412, 5.662], [6.451, 6.899, 11.931], [3.774, 3.497, 17.978], [9.144, 7.356, 17.775], [2.597, 3.543, 21.932], [9.316, 0.042, 23.313], [5.033, 3.218, 16.177], [5.315, 7.048, 21.738], [4.07, 0.044, 23.323], [6.731, 1.794, 22.213], [8.642, 4.55, 11.839], [10.374, 0.052, 16.363], [2.491, 1.855, 18.438], [10.567, 3.546, 21.727], [9.179, 1.742, 19.941], [10.566, 0.045, 21.731], [5.366, 1.797, 23.689], [1.899, 5.255, 16.308], [5.316, 0.048, 21.735], [1.483, 5.294, 22.213], [10.694, 8.695, 15.644], [8.721, 5.926, 14.866], [8.962, 3.261, 17.915], [10.565, 7.045, 21.728], [2.596, 7.046, 21.933], [9.639, 9.166, 10.485], [10.614, 1.797, 23.687], [8.174, 8.795, 23.737], [8.173, 5.29, 23.742], [7.737, 8.765, 18.279], [6.731, 8.794, 22.215], [3.097, 8.419, 16.448], [8.993, 0.079, 17.904], [2.923, 1.794, 23.748], [10.344, 7.076, 19.521], [10.297, 0.051, 19.695], [4.001, 5.535, 19.383], [2.924, 8.795, 23.748], [1.226, 8.858, 20.065], [4.068, 7.044, 23.325], [7.845, 0.044, 21.922], [5.316, 3.552, 21.738], [2.596, 0.044, 21.935], [6.549, 8.83, 20.07], [1.483, 1.794, 22.217], [6.431, 1.814, 20.059], [7.783, 4.629, 13.812], [6.436, 5.229, 20.072], [10.615, 8.79, 23.688], [9.32, 7.04, 23.314], [10.203, 3.547, 19.574], [8.172, 1.792, 23.736], [5.093, 0.093, 19.63], [5.323, 7.001, 19.675], [1.482, 8.793, 22.216], [1.618, 7.305, 15.946], [7.846, 3.544, 21.923], [7.164, 8.796, 16.035], [6.265, 3.316, 17.878], [0.794, 1.429, 15.482], [7.842, 7.042, 21.929], [4.068, 3.544, 23.324], [10.614, 5.291, 23.684], [9.319, 3.541, 23.312], [1.197, 5.33, 20.07], [1.262, 1.672, 20.078], [5.365, 5.295, 23.699], [8.576, 2.828, 13.856], [2.922, 5.295, 23.744], [5.147, 3.618, 19.587], [1.136, 0.104, 18.033], [9.261, 5.356, 19.466], [5.367, 8.797, 23.694], [6.728, 5.292, 22.22], [7.759, 1.773, 18.486], [2.466, 8.964, 18.456], [3.928, 1.848, 19.869], [2.303, 5.124, 18.408], [7.933, 5.298, 17.431], [2.991, 2.68, 15.781], [4.087, 8.68, 19.506], [9.183, 8.816, 19.811], [7.422, 1.318, 14.335], [0.368, 5.927, 12.191], [5.743, 1.447, 15.471], [4.718, 3.029, 12.533], [8.86, 0.257, 15.043], [6.396, 7.185, 18.014], [5.079, 9.773, 16.174], [1.185, 3.426, 18.226], [1.401, 7.123, 18.05], [4.117, 4.738, 15.054], [0.401, 1.975, 13.405], [8.625, 8.427, 14.418]]}, "run_times": ["melt and quench of 2 cells with the learned potential PET-MAD, 64 runs (164 atoms): 2,180 to 5,998 s each on 4 vCPUs (AMD EPYC, Intel Xeon).", "r²SCAN relaxation, 128 runs (164 atoms): 141 to 934 s each on 16 vCPUs (AMD EPYC, Intel Xeon).", "HSE06 single point, 4 runs (164 atoms): 595 to 769 s each on 16 vCPUs (AMD EPYC, Intel Xeon)."]}